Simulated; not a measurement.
{"formula": "C22H30NiS4", "space_group": "P-1", "property": "refractive index and optical absorption", "method": {"name": "r²SCAN+rVV10 by independent particles, moved to HSE06's gap, without excitons, local fields, phonons or spin–orbit coupling", "program": "dft", "known_error": "In our tests on three crystals of molecules or rare-gas atoms the refractive index was 6 to 9% too high, partly because their relaxed cells are denser than the measured ones."}, "notes": ["The onsets rest on HSE06's gap, which is too narrow in such crystals, and leave out excitons, which lower a real edge and so take back much of that error, or reverse it. In our two tests, that gap lay 0.3 and 0.4 eV above the measured edge of absorption.", "Coordinates of k are in the reciprocal axes of the conventional cell."], "caution": "The crystal's structure or ground state is in some doubt; see the notes after the results.", "values": {"refractive_index_at_long_wavelengths": 1.79, "electronic_permittivity": 3.2, "refractive_index_at_589_nm": 1.83, "refractive_index_at_589_nm_by_polarisation": {"at 44° from a": 1.75, "at 17° from b": 1.81, "at 41° from c": 1.92}, "birefringence_at_long_wavelengths": 0.148, "birefringence_at_589_nm": 0.162, "abbe_number": 26, "onset_of_direct_absorption_at_1_per_μm_eV": 3.18, "onset_above_band_gap_eV": 0.15, "onset_of_direct_absorption_at_10_per_μm_eV": 4.84, "direct_absorption_at_589_nm_per_μm": 0, "efficiency_of_an_ideal_solar_cell_0.5_μm_thick_by_direct_absorption_percent": 0.7}, "structure": {"cell": {"a": 7.017, "b": 8.255, "c": 10.366, "alpha": 70.78, "beta": 73.83, "gamma": 90.14}, "sites": [["Ni", "1a", 0, 0, 0], ["C", "2i", 0.0625, 0.4076, 0.8586], ["C", "2i", 0.1382, 0.6423, 0.1552], ["C", "2i", 0.1775, 0.5136, 0.2866], ["C", "2i", 0.2078, 0.8671, 0.4585], ["C", "2i", 0.2449, 0.8162, 0.5902], ["C", "2i", 0.3102, 0.6636, 0.0218], ["C", "2i", 0.3265, 0.9333, 0.1906], ["C", "2i", 0.3552, 0.8661, 0.3366], ["C", "2i", 0.429, 0.7614, 0.6016], ["C", "2i", 0.4245, 0.2415, 0.5193], ["C", "2i", 0.4613, 0.1893, 0.6512], ["H", "2i", 0.0547, 0.5267, 0.8837], ["H", "2i", 0.0547, 0.4965, 0.3833], ["H", "2i", 0.0636, 0.9077, 0.4496], ["H", "2i", 0.1309, 0.8194, 0.6847], ["H", "2i", 0.1779, 0.4332, 0.7564], ["H", "2i", 0.1921, 0.3889, 0.271], ["H", "2i", 0.2882, 0.7625, 0.9284], ["H", "2i", 0.3157, 0.5533, 0.3019], ["H", "2i", 0.28, 0.2825, 0.5122], ["H", "2i", 0.3174, 0.5403, 0.0033], ["H", "2i", 0.3214, 0.0731, 0.1563], ["H", "2i", 0.3468, 0.1889, 0.7465], ["H", "2i", 0.4529, 0.6953, 0.0355], ["H", "2i", 0.4489, 0.906, 0.1116], ["H", "2i", 0.4576, 0.7214, 0.7046], ["S", "2i", 0.09, 0.8518, 0.1826], ["S", "2i", 0.131, 0.24, -0.0011]], "relaxed_in": "r²SCAN+rVV10", "starting_structure": "a measured one from the Crystallography Open Database"}, "ground_state": {"method": "r²SCAN+rVV10", "program": "dft", "energy_above_hull_meV_per_atom": 106, "magnetic_order": "none"}, "notes_on_the_results": {"notes": ["Every transition is moved up by 1.56 eV, which makes the least direct gap 3.18 eV, as in HSE06. The band gap in HSE06 is 3.03 eV, and without phonons nothing is absorbed between the two.", "The transition across r²SCAN+rVV10's least direct gap, at a point near k = (0.03, 0.24, 0.59), is weak: its Kane energy 2|p|²/m is 0.04 eV, as a mean over polarisations. No transition at that point up to 3.0 eV higher has a mean Kane energy of 1 eV.", "Some polarisation reaches 1 per μm at 3.18 eV, and each has done so by 4.71 eV. But they don't all reach it at once until 4.89 eV.", "Up to 10 eV, the mean ε₂, smoothed by 0.1 eV, has peaks of 1.8 at 5.0 eV, 1.2 at 5.8 eV, 5.1 at 6.7 eV and 2.5 at 9.4 eV.", "Sunlight (AM1.5G) offers 1.7 mA/cm² above the band gap of 3.03 eV, of which a film 500 nm thick on a mirror, with no reflection at its front, absorbs 0.3 by direct transitions. With only the radiative loss of a perfect absorber with that gap, a film's efficiency would be 0.7%.", "The remaining notes are on the crystal's structure and ground state.", "In our tests on crystals of molecules, so narrow a gap in r²SCAN+rVV10 was typically 40 to 50% narrower than HSE06's."]}, "run_times": {"this_property": ["HSE06 single point with band energies (57 atoms, 30 k-points, bands at 7 k-points): 27 s on 32 vCPUs (AMD EPYC).", "r²SCAN+rVV10 single point with independent-particle optics (57 atoms, 36 k-points, 219 bands, k·p interpolation between the k-points): 41 s on 16 vCPUs (AMD EPYC).", "r²SCAN+rVV10 single point with independent-particle optics (57 atoms, 36 k-points, 1 k-point for the optics, 78 empty bands): 31 s on 16 vCPUs (Intel Xeon).", "Together these used 34 vCPU-minutes."]}}